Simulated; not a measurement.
{"formula": "MgUF6", "space_group": "Fm-3m", "property": "effective masses", "method": {"name": "r²SCAN+U without spin–orbit coupling or phonons, as the bare bands' conductivity masses, averaged over each edge's carriers at 300 K", "program": "The DFT code and BoltzTraP2 26.3.1"}, "notes": ["The distance to the next band is the least at one k-point, among the states within 0.1 eV of the edge.", "The masses are averaged over magnetic domains.", "A density-of-states mass is that of one band with both spins which would hold as many carriers.", "The moments are held in their order, which a real crystal may have lost at 300 K. Another order, even of nearly the same energy, can halve or double a heavy mass.", "Values are capped at 50 mₑ. A heavier mass is only rough, and the interpolation's noise can make it far too light.", "These masses can depend strongly on the U, and with the same U two codes differed by a quarter in one of our tests. Real carriers in such a crystal may hop as small polarons, which are left out.", "In reality an actinide's 5f bands are much changed by spin–orbit coupling and by correlation, which are left out, so the figures for any edge that is made of them are only a rough guide.", "The remaining notes are on the crystal's structure and ground state.", "The ground state's moments on uranium are the spins alone, without the orbital moments that spin–orbit coupling brings. The real moments on uranium, and their order, may be quite different, or they may vanish.", "An order of f orbitals can distort a crystal far more here than it really does.", "In our tests on UO₂, CeO₂ and CeF₃, the gap in r²SCAN+U was about 1 to 3 eV too narrow (against the measured gaps in Chen and Kaltsoyannis, J. Phys. Chem. C 126, 11426, 2022; Lukens et al., Chemical Science, 2023; and Itoh et al., Journal of Luminescence, 2009).", "With spin–orbit coupling a gap in r²SCAN+U is usually too narrow, so it needn't be nearer the real one than the gap without.", "r²SCAN+U can choose the wrong magnetic order, or give one to a crystal that really has none."], "caution": "Some of these results are doubtful; see the notes after them.", "structure": {"cell": {"a": 8.339}, "sites": [["Mg", "4a", 0, 0, 0], ["U", "4b", 0.5, 0.5, 0.5], ["F", "24e", 0.2377, 0, 0]], "relaxed_in": "r²SCAN+U (U = 1 eV on uranium)", "starting_structure": "a calculated one from the Alexandria database"}, "values": {"electron_mass_mₑ": 28, "electron_density_of_states_mass_mₑ": 16, "effective_density_of_conduction_states_at_300_K_per_cm3": 1.6e+21, "conduction_bottom_at": "L", "distance_to_the_next_conduction_band_of_its_spin_eV": 0.0, "distance_to_the_conduction_bottom_of_the_other_spin_eV": 0.68, "hole_mass_mₑ": "over 50", "hole_density_of_states_mass_mₑ": 16, "effective_density_of_valence_states_at_300_K_per_cm3": 1.7e+21, "valence_top_at": "L", "distance_to_the_next_valence_band_of_its_spin_eV": 0.2, "distance_to_the_valence_top_of_the_other_spin_eV": "over 3"}, "ground_state": {"method": "r²SCAN+U", "program": "dft", "energy_above_hull_meV_per_atom": 53, "magnetic_order": "ferromagnetic", "kind_of_order_is_decided_in_this_method": false}, "notes_on_the_results": {"notes": ["Holes, whose edge lies at L: 100 mₑ in all directions. Their density-of-states mass, that of one band with both spins which would hold as many carriers as all their valleys do, is 16.5 mₑ. At the edge's own wavevector, the next band of its spin lies 0.31 eV lower. Among the states within 0.1 eV of the edge, that vertical distance falls to about 0.20 eV. The other spin's edge lies about 3.93 eV lower.", "HSE06 puts a band edge in another valley, so the masses may differ from these.", "The gap of these bands, 2.15 eV, is well under HSE06's, 3.61, so their edges may be other states than the real ones, or have other shapes.", "The remaining notes are on the crystal's structure and ground state.", "The magnetic order is undecided, since the lowest states are too close to rank with confidence.", "The gap depends on the order: in r²SCAN+U and on the same k-points, another state, with opposed spins and no net moment, has a gap that is 0.05 eV wider.", "An order of the f orbitals strains the crystal by up to 1.6% and shifts atoms by up to 0.02 Å, which is averaged out in the structure that is given."], "on_the_method": {"known_error": "We have no test on magnets or on bands as narrow as its electrons' and holes', whose masses depend strongly on the functional and the U, and whose real carriers often hop as small polarons."}}, "run_times": {"this_property": ["r²SCAN+U single point with band energies, 4 runs (8 atoms, 400 k-points, spin-polarised): from 12 s (bands at 69 k-points) to 33 s (bands at 320 k-points) on 16 vCPUs, summing to 85 s.", "BoltzTraP2, band interpolation and Boltzmann transport (8 atoms, 6 bands, 73 irreducible k-points): 5 s on 4 vCPUs (AMD EPYC).", "Together these used 23 vCPU-minutes."]}}